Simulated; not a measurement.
{"series": "on several surfaces: first AlMe₂(OiPr) monomer binds at X–H and loses Me as CH₄; and in this step the radical NH₂ takes a hydrogen from the grafted group's Me", "what_changes": "the surface", "about": "These values are gathered from the members' own records, and the series may have further members that aren't given here. A pair of members is compared in the methods that have both. The methods disagree on it if two put it in opposite orders, each by more than any stated margin, and it's otherwise too close to tell if one is within that margin. Signs are counted likewise. A percentage is null where the mean size is within the margin. Agreement between methods doesn't show that they're right.", "quantities": [{"quantity": "the saddle's energy from the gas, in eV", "methods_and_checks": ["Plane-wave PAW DFT on slabs in VASP 6.6.1, with no zero-point terms. A learned potential proposed the structures, r²SCAN+rVV10 converged them, and any other method is a single point on those. This sort of step hasn't been checked against measurements. Where 17 of our saddles' energies from the gas were set against experiments, mostly for small molecules on silicon and metals, r²SCAN+rVV10 was off by 0.38 eV on average (70% of their mean size), and too low in 16. On the same structures the error was 0.30 eV (55%) in rev-vdW-DF2, 0.28 eV (51%) in RPBE. These checks, and any counts of repeated searches, are from calculations in our DFT code, another code. On our DFT code's structures for 81 cases, VASP's barriers and energies differed from that code's by a mean 0.016 eV in r²SCAN+rVV10 (1.4% of their mean size), by 0.009 eV or less in HSE06-D3(BJ) and RPBE (under 1%), and by 0.031 eV in rev-vdW-DF2 (3%). In the 38 quickest of 64 cases that were repeated whole, r²SCAN+rVV10's values differed by a median 0.013 eV (1%). But three of those searches ended with another path or site, and had values up to fourfold, or 1.5 eV, apart. RPBE has no dispersion term, so can put a state that dispersion binds, as it does a large adsorbed molecule, far too high. The methods' agreement is therefore also counted without it."], "members": [{"member": "AlN(10-10), with one NH₂ on each top Al and one H on each top N", "note": "Its radical was aimed by rule, with no wider search. Its adsorption energy and barrier count from a deeper well that another case found, whereas most aimed steps' count from their own path's start.", "r²SCAN+rVV10": -0.06, "HSE06-D3(BJ)": 0.03, "rev-vdW-DF2": -0.19, "RPBE": 0.17}, {"member": "α-cristobalite SiO₂(101) with 4.9 single silanols per nm²", "note": "Its own record lists a doubt. Its radical was aimed by rule, with no wider search. It takes a hydrogen bond from an OH neither at the path's start nor at its top saddle. Its adsorption energy and barrier count from a deeper well that another case found, whereas most aimed steps' count from their own path's start.", "r²SCAN+rVV10": 0.12, "HSE06-D3(BJ)": 0.19, "rev-vdW-DF2": -0.01, "RPBE": 0.2}], "agreement": {"margin": 0.03, "all methods but RPBE": {"on_each_member's_sign": {"agree": 0, "disagree": 0, "too_close_to_tell": 2}, "on_each_pair's_order": {"agree": 1, "disagree": 0}}, "all methods": {"on_each_member's_sign": {"agree": 0, "disagree": 1, "too_close_to_tell": 1}, "on_each_pair's_order": {"agree": 0, "disagree": 0, "too_close_to_tell": 1}}, "HSE06-D3(BJ) against r²SCAN+rVV10": {"on_each_member's_sign": {"agree": 1, "disagree": 0, "too_close_to_tell": 1}, "on_each_pair's_order": {"agree": 1, "disagree": 0}, "mean_difference": 0.08, "mean_absolute_difference_as_percent_of_the_mean_size": 88.9, "mean_absolute_difference_in_changes_between_members_as_percent_of_their_mean_size": 11.1}, "rev-vdW-DF2 against r²SCAN+rVV10": {"on_each_member's_sign": {"agree": 1, "disagree": 0, "too_close_to_tell": 1}, "on_each_pair's_order": {"agree": 1, "disagree": 0}, "mean_difference": -0.13, "mean_absolute_difference_as_percent_of_the_mean_size": 144.4, "mean_absolute_difference_in_changes_between_members_as_percent_of_their_mean_size": 0.0}, "RPBE against r²SCAN+rVV10": {"on_each_member's_sign": {"agree": 1, "disagree": 1}, "on_each_pair's_order": {"agree": 0, "disagree": 0, "too_close_to_tell": 1}, "mean_difference": 0.155, "mean_absolute_difference_as_percent_of_the_mean_size": 172.2, "mean_absolute_difference_in_changes_between_members_as_percent_of_their_mean_size": 83.3}}}, {"quantity": "the adsorption energy, in eV", "methods_and_checks": ["Plane-wave PAW DFT on slabs in VASP 6.6.1, with no zero-point terms. A learned potential proposed the structures, r²SCAN+rVV10 converged them, and any other method is a single point on those. This sort of step hasn't been checked against measurements. Where 17 of our saddles' energies from the gas were set against experiments, mostly for small molecules on silicon and metals, r²SCAN+rVV10 was off by 0.38 eV on average (70% of their mean size), and too low in 16. On the same structures the error was 0.30 eV (55%) in rev-vdW-DF2, 0.28 eV (51%) in RPBE. These checks, and any counts of repeated searches, are from calculations in our DFT code, another code. On our DFT code's structures for 81 cases, VASP's barriers and energies differed from that code's by a mean 0.016 eV in r²SCAN+rVV10 (1.4% of their mean size), by 0.009 eV or less in HSE06-D3(BJ) and RPBE (under 1%), and by 0.031 eV in rev-vdW-DF2 (3%). In the 38 quickest of 64 cases that were repeated whole, r²SCAN+rVV10's values differed by a median 0.013 eV (1%). But three of those searches ended with another path or site, and had values up to fourfold, or 1.5 eV, apart. RPBE has no dispersion term, so can put a state that dispersion binds, as it does a large adsorbed molecule, far too high. The methods' agreement is therefore also counted without it."], "members": [{"member": "AlN(10-10), with one NH₂ on each top Al and one H on each top N", "note": "Its radical was aimed by rule, with no wider search. Its adsorption energy and barrier count from a deeper well that another case found, whereas most aimed steps' count from their own path's start.", "r²SCAN+rVV10": -0.42, "HSE06-D3(BJ)": -0.36, "rev-vdW-DF2": -0.45, "RPBE": 0.02}, {"member": "α-cristobalite SiO₂(101) with 4.9 single silanols per nm²", "note": "Its own record lists a doubt. Its radical was aimed by rule, with no wider search. It takes a hydrogen bond from an OH neither at the path's start nor at its top saddle. Its adsorption energy and barrier count from a deeper well that another case found, whereas most aimed steps' count from their own path's start.", "r²SCAN+rVV10": -0.82, "HSE06-D3(BJ)": -0.75, "rev-vdW-DF2": -0.77, "RPBE": -0.39}], "agreement": {"margin": 0.03, "all methods but RPBE": {"on_each_member's_sign": {"agree": 2, "disagree": 0}, "on_each_pair's_order": {"agree": 1, "disagree": 0}}, "all methods": {"on_each_member's_sign": {"agree": 1, "disagree": 0, "too_close_to_tell": 1}, "on_each_pair's_order": {"agree": 1, "disagree": 0}}, "HSE06-D3(BJ) against r²SCAN+rVV10": {"on_each_member's_sign": {"agree": 2, "disagree": 0}, "on_each_pair's_order": {"agree": 1, "disagree": 0}, "mean_difference": 0.065, "mean_absolute_difference_as_percent_of_the_mean_size": 10.5, "mean_absolute_difference_in_changes_between_members_as_percent_of_their_mean_size": 2.5}, "rev-vdW-DF2 against r²SCAN+rVV10": {"on_each_member's_sign": {"agree": 2, "disagree": 0}, "on_each_pair's_order": {"agree": 1, "disagree": 0}, "mean_difference": 0.01, "mean_absolute_difference_as_percent_of_the_mean_size": 6.5, "mean_absolute_difference_in_changes_between_members_as_percent_of_their_mean_size": 20.0}, "RPBE against r²SCAN+rVV10": {"on_each_member's_sign": {"agree": 1, "disagree": 0, "too_close_to_tell": 1}, "on_each_pair's_order": {"agree": 1, "disagree": 0}, "mean_difference": 0.435, "mean_absolute_difference_as_percent_of_the_mean_size": 70.2, "mean_absolute_difference_in_changes_between_members_as_percent_of_their_mean_size": 2.5}}}, {"quantity": "the reaction energy, in eV", "methods_and_checks": ["Plane-wave PAW DFT on slabs in VASP 6.6.1, with no zero-point terms. A learned potential proposed the structures, r²SCAN+rVV10 converged them, and any other method is a single point on those. This sort of step hasn't been checked against measurements. Where 17 of our saddles' energies from the gas were set against experiments, mostly for small molecules on silicon and metals, r²SCAN+rVV10 was off by 0.38 eV on average (70% of their mean size), and too low in 16. On the same structures the error was 0.30 eV (55%) in rev-vdW-DF2, 0.28 eV (51%) in RPBE. These checks, and any counts of repeated searches, are from calculations in our DFT code, another code. On our DFT code's structures for 81 cases, VASP's barriers and energies differed from that code's by a mean 0.016 eV in r²SCAN+rVV10 (1.4% of their mean size), by 0.009 eV or less in HSE06-D3(BJ) and RPBE (under 1%), and by 0.031 eV in rev-vdW-DF2 (3%). In the 38 quickest of 64 cases that were repeated whole, r²SCAN+rVV10's values differed by a median 0.013 eV (1%). But three of those searches ended with another path or site, and had values up to fourfold, or 1.5 eV, apart. RPBE has no dispersion term, so can put a state that dispersion binds, as it does a large adsorbed molecule, far too high. The methods' agreement is therefore also counted without it."], "members": [{"member": "AlN(10-10), with one NH₂ on each top Al and one H on each top N", "note": "Its radical was aimed by rule, with no wider search. Its adsorption energy and barrier count from a deeper well that another case found, whereas most aimed steps' count from their own path's start.", "r²SCAN+rVV10": -0.46, "HSE06-D3(BJ)": -0.46, "rev-vdW-DF2": -0.51, "RPBE": -0.5}, {"member": "α-cristobalite SiO₂(101) with 4.9 single silanols per nm²", "note": "Its own record lists a doubt. Its radical was aimed by rule, with no wider search. It takes a hydrogen bond from an OH neither at the path's start nor at its top saddle. Its adsorption energy and barrier count from a deeper well that another case found, whereas most aimed steps' count from their own path's start.", "r²SCAN+rVV10": -0.35, "HSE06-D3(BJ)": -0.34, "rev-vdW-DF2": -0.37, "RPBE": -0.35}], "agreement": {"margin": 0.03, "all methods but RPBE": {"on_each_member's_sign": {"agree": 2, "disagree": 0}, "on_each_pair's_order": {"agree": 1, "disagree": 0}}, "all methods": {"on_each_member's_sign": {"agree": 2, "disagree": 0}, "on_each_pair's_order": {"agree": 1, "disagree": 0}}, "HSE06-D3(BJ) against r²SCAN+rVV10": {"on_each_member's_sign": {"agree": 2, "disagree": 0}, "on_each_pair's_order": {"agree": 1, "disagree": 0}, "mean_difference": 0.005, "mean_absolute_difference_as_percent_of_the_mean_size": 1.2, "mean_absolute_difference_in_changes_between_members_as_percent_of_their_mean_size": 9.1}, "rev-vdW-DF2 against r²SCAN+rVV10": {"on_each_member's_sign": {"agree": 2, "disagree": 0}, "on_each_pair's_order": {"agree": 1, "disagree": 0}, "mean_difference": -0.035, "mean_absolute_difference_as_percent_of_the_mean_size": 8.6, "mean_absolute_difference_in_changes_between_members_as_percent_of_their_mean_size": 27.3}, "RPBE against r²SCAN+rVV10": {"on_each_member's_sign": {"agree": 2, "disagree": 0}, "on_each_pair's_order": {"agree": 1, "disagree": 0}, "mean_difference": -0.02, "mean_absolute_difference_as_percent_of_the_mean_size": 4.9, "mean_absolute_difference_in_changes_between_members_as_percent_of_their_mean_size": 36.4}}}]}